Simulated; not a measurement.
{"series": "The residual resistivity of TiSi2 (C54) with C on sites of Si", "what_changes": "their number", "about": "These values are gathered from the members' own records, and the series may have further members that aren't given here. A pair of members is compared in the methods that have both. The methods disagree on it if two put it in opposite orders, each by more than any stated margin, and it's otherwise too close to tell if one is within that margin. Signs are counted likewise. A percentage is null where the mean size is within the margin. Agreement between methods doesn't show that they're right.", "quantities": [{"quantity": "the residual resistivity, in µΩ·cm", "methods_and_checks": ["The Kubo–Greenwood formula on plane-wave DFT in VASP, with our own extrapolation from an added scattering rate η to none, in three random supercells of about 200 sites, with their atoms at rest after relaxations by a learned potential and then PBEsol. The cells' scatter leaves a value unsure by several per cent or more, in all the methods alike, so close members' order is unsure. We didn't calculate whether a crystal would hold so much disorder. We compared about 680 of our results with about 3 defects for each 100 sites, in PBEsol, with the dilute limit by another method and program, which they needn't match exactly. In hosts with ample carriers, about 530 defects with no spin gave a median of 0.99 times that limit, with four fifths between 0.78 and 1.22 times, and all between 0.3 and 2.5. Another 70 weak scatterers, whose limit is under 5 µΩ·cm, gave 0.8 to 2.3 times, and 34 that were run with spin 0.2 to 1.9. In semimetals and other hosts with few carriers, 46 gave 0.1 to 3.3 times. That leaves out the cases that we call unresolved and ten whose guests lay in another place, and no larger amount was compared. The functionals share these errors, so their spread is no bound on them. This method narrowly passed its lab check on crystals. r²SCAN (or PBEsol, for three with moments) was off by a factor of 1.32 on average, where our limit for passing is 1.35, against the measured residual resistivities of 21 crystals with 2 to 26% of vacancies or solutes. It gave 0.6 to 1.3 times the measured value, but 3.5 times for one nitride whose perfect crystal is unstable. It put in the right order all ten pairs that differ only in amount, and whose measured values differ by over 20%. None had interstitials or exchanged atoms, and none was of NiAl, TiN, Ru, Mo, Rh or Ir."], "members": [{"member": "2.9 for each 100 of all its sites, which is 4% of its Si sites", "r²SCAN": 30.3, "PBEsol": 29.4, "LDA": 29.5}, {"member": "6.2 for each 100 of all its sites, which is 9% of its Si sites", "r²SCAN": 60.5, "PBEsol": 58.9, "LDA": 59.2}, {"member": "11.9 for each 100 of all its sites, which is 18% of its Si sites", "note": "In the relaxation up to 19% of a cell's atoms on sites moved by over 0.6 Å, so the lattice has partly rebuilt itself, and the name says only how it began.", "r²SCAN": 167.0, "PBEsol": 164.0, "LDA": 165.0}], "agreement": {"margin": 2.0, "all methods": {"on_each_member's_sign": {"agree": 3, "disagree": 0}, "on_each_pair's_order": {"agree": 3, "disagree": 0}}, "PBEsol against r²SCAN": {"on_each_member's_sign": {"agree": 3, "disagree": 0}, "on_each_pair's_order": {"agree": 3, "disagree": 0}, "mean_difference": -1.83, "mean_absolute_difference_as_percent_of_the_mean_size": 2.1, "mean_absolute_difference_in_changes_between_members_as_percent_of_their_mean_size": 1.5}, "LDA against r²SCAN": {"on_each_member's_sign": {"agree": 3, "disagree": 0}, "on_each_pair's_order": {"agree": 3, "disagree": 0}, "mean_difference": -1.37, "mean_absolute_difference_as_percent_of_the_mean_size": 1.6, "mean_absolute_difference_in_changes_between_members_as_percent_of_their_mean_size": 0.9}}}]}